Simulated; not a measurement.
{"formula": "SrCa4Zn", "space_group": "P4/mmm", "property": "relaxed structure and formation energy", "method": {"name": "r²SCAN", "program": "dft", "known_error": "On alloys and other crystals with few anions or none in our tests, it missed measured formation enthalpies by 0.05 eV per atom and volumes by 1.5% on average. Its competing phases and elements may have used any of our builds. Put on one zero, their energies agreed within 0.13 meV per atom in nine of ten, but about one magnetic run in fifty ended in another state."}, "notes": ["A learned potential took the relaxation's first steps, and DFT finished it. No distortion of lower symmetry was looked for, except any that an order of spins or orbitals brings, so the crystal may be unstable against one.", "The states at the Fermi level are averaged over about 0.1 eV.", "A label such as Ca1 counts that element's sites, in the structure's order."], "values": {"formation_energy_eV_per_atom": null, "cohesive_energy_eV_per_atom": 2.0, "band_gap_eV": 0.0, "states_at_fermi_level_per_eV_per_atom": 0.64, "unenhanced_sommerfeld_coefficient_mJ_per_K2_per_mol_of_atoms": 1.5, "density_g_per_cm3": 2.26, "volume_Å3_per_atom": 38.32, "magnetic_order": "antiferromagnetic", "kind_of_order_is_decided_in_this_method": true, "net_moment_μB_per_formula_unit": 0.0, "dimensions_of_bonding": 3, "is_polar": false, "nearest_neighbours_Å": {"Ca–Zn": 3.2, "Ca–Ca": 3.43, "Sr–Sr": 3.83}, "neighbours": {"Sr": "4 Sr at 3.83 Å and 8 Ca at 4.19 Å [cuboctahedron]", "Ca1": "4 Zn at 3.20 Å and 9 Ca (1 at 3.43, 4 at 3.83 and 4 at 3.99 Å)", "Ca2": "8 Ca (4 at 3.83 and 4 at 3.99 Å) and 4 Sr at 4.19 Å", "Zn": "8 Ca at 3.20 Å [cube]"}, "shortest_distances_of_other_pairs_Å": {"Zn–Zn": 3.83}, "energy_above_hull_meV_per_atom": null}, "structure": {"cell": {"a": 3.83, "c": 15.676}, "sites": [["Sr", "1a", 0, 0, 0], ["Ca", "2g", 0, 0, 0.3907], ["Ca", "2h", 0.5, 0.5, 0.2037], ["Zn", "1d", 0.5, 0.5, 0.5]], "relaxed_in": "r²SCAN", "before_relaxation": {"source": "a calculated one from the Alexandria database", "space_group": "P4/mmm", "cell": {"a": 3.834, "c": 15.486}, "sites": [["Sr", "1a", 0, 0, 0], ["Ca", "2g", 0, 0, 0.3871], ["Ca", "2h", 0.5, 0.5, 0.201], ["Zn", "1d", 0.5, 0.5, 0.5]]}}, "notes_on_the_results": {"notes": ["The energy above the hull has no value, since the competing phases weren't searched for spins that no one atom holds, which could lower them too. Nor were the elements, so the formation energy, which such spins could change by much of its size, has no value either.", "The spin density's absolute value adds up to 2.03 μB per formula unit, and the moments within atomic spheres, without their signs, to 0.08. Before it's relaxed, this state lies 8.7 meV per atom below the one without spin. DFT often gives a metal weak moments that the real one lacks, so this one's may not be real."]}, "run_times": {"relaxation_and_ground_state": ["The learned potential PET-MAD, first guess at the structure, which DFT may not use (6 atoms): 11 s on 4 vCPUs (Intel Xeon).", "r²SCAN single point, 12 runs: from 8 s (6 atoms, 196 k-points, light settings) to 36 s (6 atoms, 243 k-points, spin-polarised, light settings) on 4 vCPUs (AMD EPYC), summing to 3.7 min.", "r²SCAN single point (12 atoms, 128 k-points, spin-polarised, light settings): 20 s on 16 vCPUs (AMD EPYC).", "r²SCAN relaxation (6 atoms, 196 k-points, 5 steps): 19 s on 4 vCPUs (AMD EPYC).", "r²SCAN relaxation (6 atoms, 392 k-points, 4 steps): 9 s on 16 vCPUs (AMD EPYC).", "r²SCAN single point, 17 runs: from 6 s (6 atoms, 128 k-points, light settings) to 4.6 min (6 atoms, 392 k-points, spin-polarised) on 4 vCPUs (Intel Xeon), summing to 12 min.", "r²SCAN relaxation (6 atoms, 392 k-points, spin-polarised, 5 steps): 3.4 min on 4 vCPUs (Intel Xeon).", "r²SCAN single point with band energies (6 atoms, 392 k-points, bands at 111 k-points, spin-polarised): 3.2 min on 4 vCPUs (Intel Xeon).", "Together these used 98 vCPU-minutes."]}}